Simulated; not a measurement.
{"formula": "ZnIn2O4", "space_group": "Pnma", "property": "Bader charges", "method": {"name": "r²SCAN, with Bader's analysis of the density", "program": "our DFT code", "known_error": "In our tests on over 100 crystals, our DFT code's and VASP's mean charges of an element differed by 0.01 e in the median, and by about 0.3 e at most, in perchlorates, where our DFT code's match a calculation with all the electrons."}, "notes": ["A Bader charge is not an oxidation state: in a salt it's usually smaller, and in an alloy it also counts how the atoms share the space.", "Our own script averages the atoms' charges, and gives any maximum of the density on a bond between two like atoms of a non-metal or metalloid to those atoms.", "The remaining notes are on the crystal's structure and ground state.", "The gap of an oxide of Zn, Cd, In or tetravalent Sn in r²SCAN is often half the real one."], "caution": "The crystal's structure or ground state is in some doubt; see the notes after the results.", "values": {"mean_charges_e": {"Zn": 1.26, "In": 1.95, "O": -1.29}, "mean_basin_volumes_Å3": {"Zn": 12.1, "In": 11.9, "O": 13.5}}, "structure": {"cell": {"a": 10.41, "b": 3.284, "c": 10.536}, "sites": [["Zn", "4c", 0.1307, 0.25, 0.0833], ["In", "4c", 0.1115, 0.25, 0.4178], ["In", "4c", 0.139, 0.25, 0.7852], ["O", "4c", 0.0244, 0.25, 0.6132], ["O", "4c", 0.2261, 0.25, 0.2425], ["O", "4c", 0.261, 0.25, 0.9615], ["O", "4c", 0.4591, 0.25, 0.3746]], "relaxed_in": "r²SCAN", "starting_structure": "a calculated one from the Alexandria database"}, "ground_state": {"method": "r²SCAN", "program": "our DFT code", "energy_above_hull_meV_per_atom": 73, "magnetic_order": "none"}, "notes_on_the_results": {"notes": ["The remaining notes are on the crystal's structure and ground state.", "Another structure of this formula, one from the Materials Project in space group Fd-3m, lies 40 meV per atom below the crystal."]}, "run_times": {"this_property": ["Our DFT code, r²SCAN single point with Bader charges (28 atoms, 108 k-points): 13 s on 16 vCPUs (AMD EPYC)."]}}